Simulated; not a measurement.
{"property": "binding of a point defect to a dislocation", "host": "GaN", "host_structure": "wurtzite", "dislocation": "perfect basal screw dislocation", "burgers_vector": "1/3⟨11-20⟩, 3.18 Å long", "line": "⟨11-20⟩", "form": "shuffle set, in the middle of a six-membered ring (rings as seen along the line)", "defect": "Ti in place of Ga", "series": ["Substitutes for Ga, and its vacancy, at the perfect basal screw dislocation (shuffle set) in GaN, by defect", "Ti in place of Ga at the dislocations of GaN, by dislocation"], "definition": "The defect's energy in the perfect crystal less that at its best place found at the core, each over the same cell without it, so that a positive value means attraction. The defect is defined by the atoms added and removed, and may take any shape. The main value has the Fermi level at the middle of each method's own gap, and on each side the charge that HSE06 makes stable there, among those found. The cores' own bands keep their filling.", "cell": "A periodic cell of 576 atoms, 12.7 Å long along the line, has two straight dislocations of opposite sign. Each lies 16 Å from the nearest other, and the cell was strained to cancel its mean stress, except along the line. They were begun undissociated, and the cell is too small for widely split partials. One dislocation takes the defect.", "method": "Plane-wave PAW DFT in our DFT code, at 0 K, with no vibrations or spin–orbit coupling. Every run has a cutoff of 330 eV (the middle of its fade, and below the program's default for many elements) and Gaussian smearing of 0.01 eV. r²SCAN relaxed the structures, at its own lattice. The values in HSE06 and a dielectric-dependent r²SCAN hybrid (18.4% exact exchange, which is 1/ε∞ in r²SCAN) are single points on those. Each supercell's energy follows our DFT code's search for lower electronic states, magnetic ones included. The reference is a perfect supercell of 576 atoms with the same length along the line. Forces are under 0.02 eV/Å, at the k-point (¼, ¼, ¼). Charged cells have Kumagai and Oba's correction, with r²SCAN's static permittivity (a mean of 9.9), and the two cells are aligned by the potential at the atoms farthest from the cores. A charge counts only where our own test finds its carriers bound to the defect, and not spread through the cell or along a core. A carrier that only a hybrid's own relaxation would trap is missed.", "search": "At the core the learned potential PET-MAD made 57 relaxations, from unlike sites and from random leaps. At each charge of the main search another learned potential relaxed 34 starts. DFT relaxed 10 structures: the lowest of those and some sites picked for their strain or bonding, and at other charges its own lowest and some with a bond opened. The perfect crystal was searched likewise, with 3 in DFT.", "known_errors": "This kind of calculation missed its small check against measurements. In Si, r²SCAN binds neutral O 44% and neutral B 90% more strongly than measured, and neutral Au 53% more weakly, though measurements average over sites. A weaker check of sites, mostly against images of nitride alloys, passed with 9 of 10: in eight cases in GaN, AlN and diamond (four from one experiment) r²SCAN puts the solute on the observed side of the core, as its size alone would, and in GaN it picks the dislocation that gathers more Al, but not the one that gathers more Mg. Binding energies in other hosts, and the charge levels, are unchecked. In 15 repeats, a cell with 1.8 times the atoms changed r²SCAN's binding by 0.025 eV (3%) on average, and by up to 0.08 eV (20%) for a charged dopant in GaAs. In 5, a longer line changed it by 0.016 eV (1%) on average. In 29 random cases, two searches from different seeds, one twice as wide and neither with exchanges of atoms, gave main values within 0.05 eV in 25. For a vacancy and an interstitial in SiC they differed by 0.6 and 0.7 eV (19 and 66%). In 6 cases the energy at some charge differed by over 0.1 eV, so the other charges and the levels are less sure. On 67 bindings in 14 semiconductors, r²SCAN in VASP differed by 0.024 eV (2%) on average, and at most by 0.18 eV (43%), for Cu in InP. That leaves out five in which VASP ended in another spin state, and those in which it gave no value. In 58 tests of r²SCAN, PBEsol and RPBE on small cells, these settings gave forces within 0.5% of those at 600 eV with the default cores.", "charge": {"at_the_core": 1, "in_the_perfect_crystal": 1}, "binding_energy_eV": {"r²SCAN": 0.57, "HSE06": 0.56, "dielectric-dependent r²SCAN hybrid": 0.58}, "agreement": "All find attraction. They span 0.02 eV, or 4% of their mean size.", "by_charge": {"+1": {"r²SCAN at the core": "4 N at 1.85–2.11 Å, 0.0 μB", "r²SCAN in the perfect crystal": "4 N at 1.93 Å, 0.0 μB", "binding_eV": {"r²SCAN": 0.57, "HSE06": 0.56}}, "0": {"r²SCAN at the core": "4 N at 2.01–2.12 Å, 1.0 μB", "r²SCAN in the perfect crystal": "leaves electrons in a band"}, "−1": {"r²SCAN at the core": "leaves electrons in a band", "r²SCAN in the perfect crystal": "leaves electrons in a band"}}, "charge_levels": {"about": "Transitions between the charges that count, in eV above the perfect crystal's valence edge, so with no shallow, hydrogen-like ones. HSE06 has only the charges that r²SCAN makes stable in or near its gap, at the core or in the crystal. The core's are given only within the window in which the clean core stays neutral, as judged by the clean array's bands and by opening a bond to trap two carriers, with like trials of one. Here it's narrowed by a deeper trap, which separate runs found by relaxing a guest's charged form without the guest.", "r²SCAN": {"crystal's_gap": 2.37, "in_the_perfect_crystal": "none found", "window": [0.16, 2.15], "at_the_core": "none found", "binding_eV_with_the_Fermi_level_at_the_window's_ends": [0.57, 0.57]}, "HSE06": {"crystal's_gap": 3.21, "in_the_perfect_crystal": "none found", "window": [0.24, 2.98], "at_the_core": {"+1/0": 2.48}, "binding_eV_with_the_Fermi_level_at_the_window's_ends": [0.56, 1.06]}}, "structures_in_r²SCAN": {"about": "Of the main states. Atoms are given in Å from the guest, with z along the line, and at the core y normal to (0001). The crystal's nearest neighbours are 1.95 Å apart. A Löwdin charge depends on its basis, and suits only a comparison of the two places.", "clean_core": {"period_ang": 3.18, "in_6.37_ang_of_line": {"rings_of_3_4_5_or_7_atoms": {}, "atoms_without_their_four_usual_neighbours": {}}, "shortest_and_longest_bonds_ang": {"Ga–N": [1.9, 2.14]}, "least_and_greatest_bond_angle_deg": [91, 130]}, "at_the_core": {"ang_from_the_core's_middle": 1.9, "clean_site's_Voronoi_volume_percent_over_the_crystal's": 2.1, "clean_site's_neighbours": {"N": 4}, "electron's_potential_energy_at_the_clean_site_over_the_far_atoms'_eV": -0.28, "nearest_atoms": "4 N at 1.85–2.11 Å", "ang_off_its_site": 0.1, "host_atoms_that_moved_over_0.3_bonds": 0, "Lowdin_charge_e": 1.3, "moment_added_to_the_cell_muB": 0.0, "charge_correction_eV": 0.1, "atoms": ["Ti 0.00 0.00 0.00", "N -1.03 -0.58 -1.42", "N -0.05 1.94 -0.14", "N 1.73 -0.59 -0.78", "N -1.10 -0.64 1.68", "Ga -1.01 -2.57 -0.76", "Ga 2.75 0.07 0.84", "N 1.70 -0.60 2.38", "Ga -0.08 0.04 3.15", "Ga -2.89 0.08 -1.31", "Ga -1.02 2.62 1.50", "Ga 1.81 2.63 -0.50", "N 0.02 -3.16 0.94", "Ga -1.00 2.64 -1.72", "Ga 0.01 0.08 -3.32", "Ga -2.90 0.06 1.86", "Ga 1.79 -2.57 -1.51"]}, "in_the_perfect_crystal": {"nearest_atoms": "4 N at 1.93 Å", "ang_off_its_site": 0.02, "host_atoms_that_moved_over_0.3_bonds": 0, "Lowdin_charge_e": 1.34, "moment_added_to_the_cell_muB": 0.0, "charge_correction_eV": 0.1, "atoms": ["Ti 0.00 0.00 0.00", "N 1.83 -0.61 0.00", "N -0.91 -0.61 -1.58", "N -0.92 -0.61 1.58", "N 0.00 1.93 0.00", "Ga -0.93 -2.60 1.60", "Ga -0.93 -2.60 -1.60", "Ga 1.85 -2.60 0.00", "N 0.00 -3.19 0.00", "Ga 0.01 0.03 3.21", "Ga 0.01 0.03 -3.21", "Ga 2.78 0.03 1.62", "Ga -2.79 0.03 -1.60", "Ga 2.78 0.03 -1.62", "Ga -2.79 0.03 1.60", "Ga -0.93 2.62 1.61", "Ga -0.93 2.62 -1.61", "Ga 1.87 2.62 0.00"]}}, "run_times": ["r²SCAN relaxation of the host alone in the dipole's cell, with a search for lower electronic states, in our DFT code (576 atoms): 417 s on 32 vCPUs (AMD EPYC).", "a search of a defect's sites and shapes, with the learned potential PET-MAD, 2 runs (576 atoms): 334 to 339 s each on 16 vCPUs (AMD EPYC).", "r²SCAN relaxation of the defect in the dipole's cell, with a search for lower electronic states, in our DFT code, 10 runs (576 atoms): 36 to 106 s each on one H100.", "relaxations with a learned potential, and not DFT, 6 runs (576 atoms): 3 to 8 s each on one shared H100.", "HSE06 single point of the defect in the dipole's cell, with a search for lower electronic states, in our DFT code, 2 runs (576 atoms): 83 to 123 s each on one H100.", "HSE06 single point of the host alone in the dipole's cell, with a search for lower electronic states, in our DFT code (576 atoms): 57 s on one H200.", "r²SCAN relaxation of carriers that the clean core traps, in the dipole's cell, with a search for lower electronic states, in our DFT code, 4 runs (576 atoms): 450 to 2,179 s each on 32 vCPUs (AMD EPYC, Intel Xeon).", "dielectric-dependent r²SCAN hybrid single point of the defect in the dipole's cell, with a search for lower electronic states, in our DFT code (576 atoms): 100 s on one H100.", "dielectric-dependent r²SCAN hybrid single point of the host alone in the dipole's cell, with a search for lower electronic states, in our DFT code (576 atoms): 71 s on one H200.", "r²SCAN relaxation of the host alone in the perfect supercell, with a search for lower electronic states, in our DFT code (576 atoms): 513 s on 32 vCPUs (AMD EPYC).", "r²SCAN relaxation of the defect in the perfect supercell, with a search for lower electronic states, in our DFT code, 3 runs (576 atoms): 44 to 151 s each on one H100.", "HSE06 single point of the defect in the perfect supercell, with a search for lower electronic states, in our DFT code (576 atoms): 65 s on one H100.", "HSE06 single point of the host alone in the perfect supercell, with a search for lower electronic states, in our DFT code (576 atoms): 57 s on one H200.", "dielectric-dependent r²SCAN hybrid single point of the defect in the perfect supercell, with a search for lower electronic states, in our DFT code (576 atoms): 81 s on one H100.", "dielectric-dependent r²SCAN hybrid single point of the host alone in the perfect supercell, with a search for lower electronic states, in our DFT code (576 atoms): 70 s on one H200."]}